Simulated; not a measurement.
{"formula": "KCu2VS4", "space_group": "Ama2", "property": "band gap", "method": {"name": "HSE06, without phonons or spin–orbit coupling, but for the values that name the coupling", "program": "dft", "known_error": "In our tests on nine compounds of Cu with an early transition metal, HSE06 was usually too wide, by 0.3 eV on average, and in two such oxides of Ag it was within 0.25."}, "notes": ["Coordinates of k are in the reciprocal axes of the conventional cell."], "values": {"band_gap_eV": 2.11, "gap_type": "indirect", "valence_top_at": "zone-boundary point k = (0, 0.5, 0.5)", "conduction_bottom_at": "Γ", "least_direct_gap_eV": 2.16, "least_direct_gap_at": "zone-boundary point k = (0, 0.5, 0.5)", "band_gap_with_spin_orbit_eV": 2.1}, "structure": {"cell": {"a": 7.345, "b": 17.975, "c": 5.368}, "sites": [["K", "4b", 0.25, 0.1822, 0], ["Cu", "4a", 0, 0, 0.2585], ["Cu", "4b", 0.25, 0.393, 0.2407], ["V", "4b", 0.25, 0.3906, 0.741], ["S", "4b", 0.25, 0.2938, 0.5049], ["S", "4b", 0.25, 0.4923, 0.5063], ["S", "8c", 0.0072, 0.3915, 0.976]], "relaxed_in": "r²SCAN", "starting_structure": "a calculated one from the Materials Project"}, "ground_state": {"method": "r²SCAN", "program": "dft", "energy_above_hull_meV_per_atom": 0, "band_gap_eV": 1.25, "magnetic_order": "none"}, "notes_on_the_results": {"notes": ["The gap with spin–orbit coupling is HSE06's, less the 0.01 eV that the coupling takes from the gap in r²SCAN on this structure."]}, "run_times": {"this_property": ["HSE06 single point with band energies (16 atoms, 48 k-points, bands at 3 k-points): 72 s on 16 vCPUs (AMD EPYC).", "r²SCAN+SOC single point with band energies (16 atoms, 36 k-points, with a search for the band edges over many further k-points): 93 s on 16 vCPUs (AMD EPYC).", "Together these used 44 vCPU-minutes.", "Of these, the runs added for a study of the band edges with spin–orbit coupling (methods run: r²SCAN+SOC) used 25 vCPU-minutes.", "A calculation may also rest on runs that weren't added for it."]}}